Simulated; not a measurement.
{"series": "the step H in the O vacancy → the vacancy + H on a nearby anion, in a cell of charge +1, at the O vacancy of amorphous HfO₂ in a stack of amorphous HfO₂ on amorphous InGa₃Zn₂O₈, by its depth at interface 2, amorphous InGa₃Zn₂O₈ over amorphous HfO₂", "what_changes": "its depth, and with it the local bonds and strain, which differ from site to site", "about": "These values are gathered from the members' own records, and the series may have further members that aren't given here. A pair of members is compared in the methods that have both. The methods disagree on it if two put it in opposite orders, each by more than any stated margin, and it's otherwise too close to tell if one is within that margin. Signs are counted likewise. A percentage is null where the mean size is within the margin. Agreement between methods doesn't show that they're right.", "quantities": [{"quantity": "the barrier from the start, in eV", "methods_and_checks": ["Plane-wave PAW DFT, with waves that fade out about a cutoff of 510 eV and end at 561, the one k-point (¼, ¼, ¼) and 0.01 eV of Gaussian smearing. A learned potential proposed each route, and r²SCAN and HSE06 each relaxed its ends and its elastic band, unless a member's note says otherwise. The other hybrids are single points on HSE06's path, and the other functionals on r²SCAN's. Each member has its own lowest route, so the partner atoms can differ, as well as what the series changes. A route has a start and an end. Each is this route's own local minimum, with the reactants or the products side by side, and their lowest form can lie well under it. Against 10 measured activation energies of H₂'s reaction with dangling bonds and of the H's loss, with zero-point terms, HSE06 was 0.35 eV off on average (16% of their size). That missed our marks, but beat predicting no change between like cases. The others' mean misses were: HISS 0.36 eV (17%), r²SCAN 0.39 eV (18%). At the Si and Ge of a channel, its barriers counted from H₂ in the gas were on average 0.33 eV too low (21%), and its energies to free an H atom 0.48 eV too high (18%). Some of the measured barriers count from H₂ dissolved in the oxide, which could move that first error by 0.1 eV (6%) either way. Those are all in Si, SiGe, SiC or SiO₂, and no other material's, passivant's or step's energy was checked."], "members": [{"member": "at a depth of 0.1 Å (O125, which was bonded to two Hf, one In and one Zn)", "note": "In r²SCAN another route's end, with the products placed otherwise, lies 1.14 eV under this one's, so the barrier from there is that much higher.", "HSE06": 1.41, "HISS": 1.54, "r²SCAN": 1.43}, {"member": "at a depth of 0.9 Å (O204, which was bonded to two Hf and one Zn)", "note": "In r²SCAN another route's end, with the products placed otherwise, lies 0.38 eV under this one's, so the barrier from there is that much higher.", "HSE06": 1.63, "HISS": 1.78, "r²SCAN": 1.63}, {"member": "at a depth of 2.0 Å (O111, which was bonded to three Hf)", "note": "In HSE06 and r²SCAN an atom over 5 Å away moves by over 0.4 Å between the ends, so the energies may include a change in the stack itself. In r²SCAN another route's end, with the products placed otherwise, lies 0.11 eV under this one's, so the barrier from there is that much higher. The two paths differ in whether Hf149–O207 and Ga36–O102 change, so some of the functionals' spread may come from that.", "HSE06": 2.35, "HISS": 2.55, "r²SCAN": 2.39}, {"member": "at a depth of 5.5 Å (O194, which was bonded to four Hf)", "note": "The two paths differ in whether Hf166–O221 changes, so some of the functionals' spread may come from that.", "HSE06": 2.21, "HISS": 2.37, "r²SCAN": 2.25}], "agreement": {"margin": 0.05, "all methods": {"on_each_member's_sign": {"agree": 4, "disagree": 0}, "on_each_pair's_order": {"agree": 6, "disagree": 0}}, "HISS against HSE06": {"on_each_member's_sign": {"agree": 4, "disagree": 0}, "on_each_pair's_order": {"agree": 6, "disagree": 0}, "mean_difference": 0.16, "mean_absolute_difference_as_percent_of_the_mean_size": 8.4, "mean_absolute_difference_in_changes_between_members_as_percent_of_their_mean_size": 6.5}, "r²SCAN against HSE06": {"on_each_member's_sign": {"agree": 4, "disagree": 0}, "on_each_pair's_order": {"agree": 6, "disagree": 0}, "mean_difference": 0.025, "mean_absolute_difference_as_percent_of_the_mean_size": 1.3, "mean_absolute_difference_in_changes_between_members_as_percent_of_their_mean_size": 4.1}}}, {"quantity": "the reverse barrier, in eV", "methods_and_checks": ["Plane-wave PAW DFT, with waves that fade out about a cutoff of 510 eV and end at 561, the one k-point (¼, ¼, ¼) and 0.01 eV of Gaussian smearing. A learned potential proposed each route, and r²SCAN and HSE06 each relaxed its ends and its elastic band, unless a member's note says otherwise. The other hybrids are single points on HSE06's path, and the other functionals on r²SCAN's. Each member has its own lowest route, so the partner atoms can differ, as well as what the series changes. A route has a start and an end. Each is this route's own local minimum, with the reactants or the products side by side, and their lowest form can lie well under it. Against 10 measured activation energies of H₂'s reaction with dangling bonds and of the H's loss, with zero-point terms, HSE06 was 0.35 eV off on average (16% of their size). That missed our marks, but beat predicting no change between like cases. The others' mean misses were: HISS 0.36 eV (17%), r²SCAN 0.39 eV (18%). At the Si and Ge of a channel, its barriers counted from H₂ in the gas were on average 0.33 eV too low (21%), and its energies to free an H atom 0.48 eV too high (18%). Some of the measured barriers count from H₂ dissolved in the oxide, which could move that first error by 0.1 eV (6%) either way. Those are all in Si, SiGe, SiC or SiO₂, and no other material's, passivant's or step's energy was checked."], "members": [{"member": "at a depth of 0.1 Å (O125, which was bonded to two Hf, one In and one Zn)", "note": "In r²SCAN another route's end, with the products placed otherwise, lies 1.14 eV under this one's, so the barrier from there is that much higher.", "HSE06": 0.3, "HISS": 0.29, "r²SCAN": 0.24}, {"member": "at a depth of 0.9 Å (O204, which was bonded to two Hf and one Zn)", "note": "In r²SCAN another route's end, with the products placed otherwise, lies 0.38 eV under this one's, so the barrier from there is that much higher.", "HSE06": 0.11, "HISS": 0.14, "r²SCAN": 0.06}, {"member": "at a depth of 5.5 Å (O194, which was bonded to four Hf)", "note": "The two paths differ in whether Hf166–O221 changes, so some of the functionals' spread may come from that.", "HSE06": 0.25, "HISS": 0.36, "r²SCAN": 0.22}], "agreement": {"margin": 0.05, "all methods": {"on_each_member's_sign": {"agree": 3, "disagree": 0}, "on_each_pair's_order": {"agree": 2, "disagree": 0, "too_close_to_tell": 1}}, "HISS against HSE06": {"on_each_member's_sign": {"agree": 3, "disagree": 0}, "on_each_pair's_order": {"agree": 2, "disagree": 0, "too_close_to_tell": 1}, "mean_difference": 0.0433, "mean_absolute_difference_as_percent_of_the_mean_size": 22.7, "mean_absolute_difference_in_changes_between_members_as_percent_of_their_mean_size": 63.2}, "r²SCAN against HSE06": {"on_each_member's_sign": {"agree": 3, "disagree": 0}, "on_each_pair's_order": {"agree": 2, "disagree": 0, "too_close_to_tell": 1}, "mean_difference": -0.0467, "mean_absolute_difference_as_percent_of_the_mean_size": 21.2, "mean_absolute_difference_in_changes_between_members_as_percent_of_their_mean_size": 15.8}}}, {"quantity": "the reaction energy, in eV", "methods_and_checks": ["Plane-wave PAW DFT, with waves that fade out about a cutoff of 510 eV and end at 561, the one k-point (¼, ¼, ¼) and 0.01 eV of Gaussian smearing. A learned potential proposed each route, and r²SCAN and HSE06 each relaxed its ends and its elastic band, unless a member's note says otherwise. The other hybrids are single points on HSE06's path, and the other functionals on r²SCAN's. Each member has its own lowest route, so the partner atoms can differ, as well as what the series changes. A route has a start and an end. Each is this route's own local minimum, with the reactants or the products side by side, and their lowest form can lie well under it. Against 10 measured activation energies of H₂'s reaction with dangling bonds and of the H's loss, with zero-point terms, HSE06 was 0.35 eV off on average (16% of their size). That missed our marks, but beat predicting no change between like cases. The others' mean misses were: HISS 0.36 eV (17%), r²SCAN 0.39 eV (18%). At the Si and Ge of a channel, its barriers counted from H₂ in the gas were on average 0.33 eV too low (21%), and its energies to free an H atom 0.48 eV too high (18%). Some of the measured barriers count from H₂ dissolved in the oxide, which could move that first error by 0.1 eV (6%) either way. Those are all in Si, SiGe, SiC or SiO₂, and no other material's, passivant's or step's energy was checked."], "members": [{"member": "at a depth of 0.1 Å (O125, which was bonded to two Hf, one In and one Zn)", "note": "In r²SCAN another route's end, with the products placed otherwise, lies 1.14 eV under this one's, so the barrier from there is that much higher.", "HSE06": 1.11, "HISS": 1.25, "r²SCAN": 1.19}, {"member": "at a depth of 0.9 Å (O204, which was bonded to two Hf and one Zn)", "note": "In r²SCAN another route's end, with the products placed otherwise, lies 0.38 eV under this one's, so the barrier from there is that much higher.", "HSE06": 1.51, "HISS": 1.64, "r²SCAN": 1.57}, {"member": "at a depth of 5.5 Å (O194, which was bonded to four Hf)", "note": "The two paths differ in whether Hf166–O221 changes, so some of the functionals' spread may come from that.", "HSE06": 1.96, "HISS": 2.01, "r²SCAN": 2.03}], "agreement": {"margin": 0.05, "all methods": {"on_each_member's_sign": {"agree": 3, "disagree": 0}, "on_each_pair's_order": {"agree": 3, "disagree": 0}}, "HISS against HSE06": {"on_each_member's_sign": {"agree": 3, "disagree": 0}, "on_each_pair's_order": {"agree": 3, "disagree": 0}, "mean_difference": 0.107, "mean_absolute_difference_as_percent_of_the_mean_size": 7.0, "mean_absolute_difference_in_changes_between_members_as_percent_of_their_mean_size": 10.6}, "r²SCAN against HSE06": {"on_each_member's_sign": {"agree": 3, "disagree": 0}, "on_each_pair's_order": {"agree": 3, "disagree": 0}, "mean_difference": 0.07, "mean_absolute_difference_as_percent_of_the_mean_size": 4.6, "mean_absolute_difference_in_changes_between_members_as_percent_of_their_mean_size": 2.4}}}]}